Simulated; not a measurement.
{"formula": "InAlSe2", "space_group": "C2/c", "property": "phonon spectrum", "method": {"name": "harmonic phonons by finite displacements in r²SCAN+rVV10", "program": "Our DFT code for the forces and phonopy 4.13 for the interpolation, with our own scripts for the force constants and sums", "known_error": "In our tests of r²SCAN, 11 of 136 crystals with a measured structure had an imaginary mode, and in 7 crystals whose lowest mode was at 20i to 73i cm⁻¹, VASP's lay within 9 cm⁻¹ of it."}, "notes": ["The force constants are from frozen waves at 6 distinct wavevectors, on a superlattice that is at least 12 Å across.", "The LO–TO splitting is from Born charges and ε∞ found by perturbation theory in our DFT code with r²SCAN.", "The zone's boundary is listed only where a wave doubles the cell.", "The dispersion's lines are in the reciprocal axes of the conventional cell, and run from Γ up to the wave that doubles the primitive cell. A point with * is interpolated, which is least sure for the lowest branches, and can make a real mode imaginary. At ζ = 0 the longitudinal modes have their shift for that direction.", "A negative frequency is an imaginary one.", "Wavevectors q are in the reciprocal axes of the conventional cell."], "caution": "Some of these results are doubtful; see the notes after them.", "values": {"has_imaginary_modes": true, "most_imaginary_frequency_cm-1": -23, "most_imaginary_at": "q = (1, 0, 0)", "highest_frequency_cm-1": 426, "optical_frequencies_at_gamma_cm-1": [-7, 29, 58, 62, 64, 71, 97, 107, 108, 111, 114, 116, 172, 176, 212, 294, 296, 326, 361, 362, 423], "frequencies_at_zone_boundary_cm-1": {"q = (1, 0, 0)": [-23, 2, 40, 46, 58, 59, 69, 80, 81, 93, 99, 104, 117, 118, 119, 173, 184, 208, 294, 296, 329, 376, 378, 426], "q = (1/2, 1/2, 0)": [-14, 23, 36, 42, 48, 59, 76, 82, 83, 88, 97, 101, 116, 121, 123, 172, 178, 210, 294, 297, 327, 362, 385, 424], "q = (1/2, 1/2, 1/2)": [21, 29, 39, 43, 65, 66, 73, 77, 82, 84, 96, 101, 113, 117, 132, 132, 202, 203, 300, 301, 361, 365, 387, 396], "q = (0, 0, 1/2)": [22, 22, 52, 52, 65, 65, 68, 68, 92, 92, 97, 97, 113, 113, 135, 135, 203, 203, 302, 302, 365, 365, 389, 389], "q = (1, 0, 1/2)": [27, 27, 44, 44, 55, 55, 76, 76, 84, 84, 94, 94, 116, 116, 131, 131, 202, 202, 299, 299, 365, 365, 391, 391]}, "dispersion_cm-1": {"(ζ, 0, 0)": {"ζ = 0": [-7, 0, 0, 0, 29, 62, 64, 71, 83, 97, 107, 108, 111, 116, 125, 172, 176, 212, 294, 296, 327, 362, 376, 423], "ζ = 1/4*": [-11, -6, 23, 26, 34, 63, 66, 74, 80, 96, 105, 108, 110, 117, 125, 172, 177, 211, 294, 297, 327, 365, 376, 423], "ζ = 1/2*": [-18, 6, 39, 42, 45, 64, 71, 73, 79, 94, 101, 108, 110, 117, 123, 173, 179, 209, 293, 298, 327, 371, 376, 424], "ζ = 3/4*": [-22, 7, 40, 49, 54, 61, 69, 76, 83, 92, 100, 105, 115, 117, 121, 173, 183, 208, 293, 297, 328, 376, 376, 426], "ζ = 1": [-23, 2, 40, 46, 58, 59, 69, 80, 81, 93, 99, 104, 117, 118, 119, 173, 184, 208, 294, 296, 329, 376, 378, 426]}, "(0, ζ, 0)": {"ζ = 0": [-7, 0, 0, 0, 29, 58, 62, 64, 95, 97, 107, 108, 111, 114, 128, 172, 177, 212, 294, 296, 326, 361, 379, 423], "ζ = 1/4*": [-12, 12, 21, 23, 34, 58, 65, 69, 88, 94, 107, 108, 113, 116, 127, 172, 177, 212, 295, 296, 327, 364, 378, 423], "ζ = 1/2*": [-19, 16, 38, 41, 44, 59, 68, 78, 79, 91, 104, 107, 114, 119, 124, 171, 179, 210, 294, 295, 328, 370, 377, 425], "ζ = 3/4*": [-23, 12, 44, 46, 55, 59, 64, 80, 81, 92, 102, 103, 115, 119, 121, 172, 183, 209, 295, 295, 329, 374, 378, 426], "ζ = 1": [-23, 2, 40, 46, 58, 59, 69, 80, 81, 93, 99, 104, 117, 118, 119, 173, 184, 208, 294, 296, 329, 376, 378, 426]}, "(0, 0, ζ)": {"ζ = 0": [0, 0, 0, 29, 37, 62, 64, 68, 71, 97, 107, 108, 111, 116, 122, 172, 176, 212, 294, 296, 352, 361, 362, 423], "ζ = 1/8*": [-9, 11, 26, 34, 41, 64, 64, 69, 73, 96, 103, 103, 110, 120, 125, 161, 186, 211, 295, 297, 354, 362, 362, 420], "ζ = 1/6*": [-10, 14, 30, 37, 47, 64, 66, 69, 74, 96, 100, 101, 109, 122, 127, 156, 189, 210, 296, 298, 356, 363, 363, 418], "ζ = 1/4*": [-9, 19, 36, 43, 58, 63, 71, 74, 75, 93, 96, 98, 107, 125, 130, 147, 194, 209, 297, 300, 360, 364, 366, 413], "ζ = 3/8*": [13, 23, 45, 50, 64, 64, 70, 73, 90, 91, 96, 98, 102, 125, 134, 137, 200, 206, 300, 301, 363, 365, 376, 402], "ζ = 1/2": [22, 22, 52, 52, 65, 65, 68, 68, 92, 92, 97, 97, 113, 113, 135, 135, 203, 203, 302, 302, 365, 365, 389, 389]}}, "density_of_states": {"bin_width_cm-1": 25, "percent_of_modes": [5, 10, 14, 17, 10, 7, 2, 3, 5, 0, 0, 7, 2, 2, 7, 4, 3, 0], "percent_imaginary": 1.4}, "mean_frequency_cm-1": null, "zero_point_energy_meV_per_atom": null, "vibrational_entropy_J_per_K_mol_atoms": null, "isochoric_heat_capacity_J_per_K_mol_atoms": null}, "structure": {"cell": {"a": 10.271, "b": 8.304, "c": 6.141, "beta": 126.98}, "sites": [["In", "4e", 0, 0.0572, 0.25], ["Al", "4e", 0, 0.5076, 0.25], ["Se", "8f", 0.1588, 0.3426, 0.6525]], "relaxed_in": "r²SCAN+rVV10", "starting_structure": "a calculated one from the Alexandria database"}, "ground_state": {"method": "r²SCAN+rVV10", "program": "our DFT code", "energy_above_hull_meV_per_atom": 43, "magnetic_order": "none"}, "notes_on_the_results": {"notes": ["There are imaginary modes at 3 of the 6 wavevectors that were calculated. The lowest calculated mode is 23i cm⁻¹ at the zone-boundary point q = (1, 0, 0). It has 98% of its kinetic energy on In, and moves the atoms mostly along c. In moves furthest. So the crystal would probably distort at 0 K, unless zero-point motion prevents it. Heat can make such a structure stable, which harmonic phonons can't show.", "The optical frequencies at Γ are without the shift of the longitudinal modes, which takes none above the highest.", "The sums over the modes don't count as values, since they need every mode to be real. With every imaginary mode, which is 1.4% of all, taken as a real one of the same size, the sums over the zone give a mean frequency of 157 cm⁻¹, a zero-point energy of 29.2 meV per atom, and at 298 K an entropy of 41.5 and a heat capacity of 23.2 J/(K·mol of atoms). The lowest gap in the spectrum runs from 212 to 293 cm⁻¹.", "The remaining notes are on the crystal's structure and ground state.", "The crystal lies 43 meV per atom above another structure of this formula, one from OQMD in space group I4/mcm.", "In r²SCAN+rVV10, a gap as narrow as this crystal's is often half the real one, or less."]}, "run_times": {"this_property": ["Our DFT code, r²SCAN+rVV10 single point, 58 runs: from 11 s (8 atoms, 256 k-points) to 42 s (16 atoms, 128 k-points) on 16 vCPUs, summing to 24 min.", "Our DFT code, r²SCAN DFPT permittivity and Born charges with their ground state (8 atoms, 192 k-points, further k-points of its own for the field's response): 54 s on 16 vCPUs (AMD EPYC).", "phonopy, phonon spectrum and thermal properties from given force constants (8 atoms): 3 s on 4 vCPUs (AMD EPYC).", "phonopy, phonon density of states from given force constants (8 atoms): 2 s on 4 vCPUs (AMD EPYC).", "phonopy, phonon dispersion from given force constants (8 atoms): 1 s on 4 vCPUs (AMD EPYC).", "Together these used 6.7 vCPU-hours."]}}